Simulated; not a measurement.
{"formula": "Li4GaF7", "space_group": "F-43m", "property": "electric field gradients and quadrupole couplings", "method": {"name": "r²SCAN", "program": "dft", "known_error": "In our tests on 74 crystals, 83 quadrupole couplings of various elements lay typically 10% from the measured ones, and within 25% four times in five, though small ones can be far off."}, "notes": ["The gradients are for atoms at rest. Vzz is the tensor's principal value of largest size. A coupling is the size of eQVzz/h, for the isotope's tabulated quadrupole moment Q (Stone, IAEA, INDC(NDS)-0833, 2021). A site's number counts its element's sites in the structure's order.", "The remaining notes are on the crystal's structure and ground state.", "The gap of a halide in r²SCAN is typically 25 to 35% too narrow, by our tests."], "values": {"sites": {"Li": {"Vzz_1e21_V_per_m2": 0.053, "asymmetry": 0.0, "Vzz_axis": "along ⟨111⟩ (towards a neighbouring F)", "isotope": "7Li", "quadrupole_coupling_size_MHz": 0.051, "highest_NQR_line_MHz": 0.025}, "Ga": {"Vzz_1e21_V_per_m2": 0.0}, "F1": {"Vzz_1e21_V_per_m2": 0.0}, "F2": {"Vzz_1e21_V_per_m2": 9.76, "asymmetry": 0.28}}}, "structure": {"cell": {"a": 8.203}, "sites": [["Li", "16e", 0.3739, 0.3739, 0.3739], ["Ga", "4a", 0, 0, 0], ["F", "4c", 0.25, 0.25, 0.25], ["F", "24f", 0.2331, 0, 0]], "relaxed_in": "r²SCAN", "starting_structure": "a calculated one, made by putting other elements into a structure from the Materials Project or the Crystallography Open Database and relaxing it with the learned potential PET-OMat"}, "ground_state": {"method": "r²SCAN", "program": "dft", "energy_above_hull_meV_per_atom": 39, "magnetic_order": "none"}, "notes_on_the_results": {"notes": ["Among the atoms of Li, Vzz lies along 4 different directions."]}, "run_times": {"this_property": ["r²SCAN single point with electric field gradients (12 atoms, 7×7×7 k-mesh): 8 s on 4 vCPUs (Intel Xeon)."]}}